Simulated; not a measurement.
{"formula": "Ba3PdBi2", "space_group": "Pnma", "property": "orbital make-up of the electronic states", "method": {"name": "r²SCAN+rVV10, with Löwdin's projections of the states", "program": "our DFT code", "known_error": "In our tests on 61 crystals, our DFT code and VASP agreed within 0.05 eV on a centre and 1 point on a share nine times in ten, but another choice of orbitals often changes a share by 10 to 60% of itself, and typically moves a centre by 0.1 eV, or by 0.3 for an early metal's d and 0.7 for a metal's p."}, "notes": ["Our DFT code projects the states on free atoms' orbitals, made orthogonal by Löwdin's method, and our own script averages over energy, so counts and shares are approximate.", "A shell's centre is the mean energy of the middle 80% of its filled states, over all its element's atoms, and its marks are the means around their 10% and 90% points. Its count includes its share of the bonds, so a formally empty shell has one too.", "Energies are from the valence-band top, and states are counted down to −12 eV, or −17 for Ba 5p, Bi 6s and Bi 6p. A shell may have gaps between its marks, so its centre is a mean and needn't be a level. Weight in a distant band can pull a mark far out, and the centre too.", "The shares of the highest filled and the lowest empty state are means over any states that are degenerate with them. Those within 0.3 eV can differ, since a flatter band nearby can outweigh that state.", "The rest of the states lies in shells that aren't named, such as most elements' outer s, or in no orbital, as between the atoms. Most metals' empty p shells aren't projected on, so their neighbours' counts and shares take in part of that weight.", "The empty d shell of Ba is projected on for the shares, and not for the counts.", "The d shell of Ba is wide enough to take in part of the neighbours' states, so its weight in the filled states can be too high.", "These states are calculated without spin–orbit coupling, which would split Ba 5p and Bi 6p, and could mix or swap the make-up of the band edges.", "The remaining notes are on the crystal's structure and ground state.", "The ground state's band edges weren't searched for again with spin–orbit coupling, so its gap with that may be too wide. The ground state's two gaps alone don't show whether spin–orbit coupling has inverted the bands.", "Without spin–orbit coupling, the gap in r²SCAN+rVV10 of a compound of Pb, Bi or Po can be far wider than the real one, as it is in PbTe and Bi₂Te₃.", "With spin–orbit coupling a gap in r²SCAN+rVV10 is usually too narrow, unless the bands are inverted, so it needn't be nearer the real one than the gap without."], "structure": {"cell": {"a": 13.726, "b": 4.988, "c": 13.078}, "sites": [["Ba", "4c", 0.0543, 0.25, 0.1221], ["Ba", "4c", 0.2281, 0.25, 0.7978], ["Ba", "4c", 0.3854, 0.25, 0.0499], ["Pd", "4c", 0.1208, 0.25, 0.364], ["Bi", "4c", 0.2978, 0.25, 0.4905], ["Bi", "4c", 0.4833, 0.25, 0.8062]], "relaxed_in": "r²SCAN+rVV10", "starting_structure": "a calculated one from the Alexandria database"}, "values": {"filled_shells": {"Ba 5p": {"electrons_per_atom": 6.0, "centre_eV": -13.88, "lower_mark_eV": -14.2, "upper_mark_eV": -13.5}, "Pd 4d": {"electrons_per_atom": 9.6, "centre_eV": -2.34, "lower_mark_eV": -2.9, "upper_mark_eV": -1.1}, "Bi 6s": {"electrons_per_atom": 1.8, "centre_eV": -10.09, "lower_mark_eV": -10.8, "upper_mark_eV": -9.4}, "Bi 6p": {"electrons_per_atom": 4.7, "centre_eV": -1.6, "lower_mark_eV": -3.0, "upper_mark_eV": -0.6}}, "shares_within_0.3_eV_of_the_valence_band_top_percent": {"Bi 6p": 49, "Ba 5d": 26, "Pd 4d": 21, "the rest": 4}, "shares_within_0.3_eV_of_the_conduction_band_bottom_percent": {"Ba 5d": 62, "Bi 6p": 11, "Pd 4d": 3, "Bi 6s": 2, "the rest": 22}, "shares_of_the_highest_filled_state_percent": {"Bi 6p": 50, "Ba 5d": 25, "Pd 4d": 21, "the rest": 3}, "shares_of_the_lowest_empty_state_percent": {"Ba 5d": 52, "Bi 6s": 6, "Bi 6p": 5, "Pd 4d": 3, "the rest": 35}}, "ground_state": {"method": "r²SCAN+rVV10", "program": "our DFT code", "energy_above_hull_meV_per_atom": 4, "magnetic_order": "none"}, "notes_on_the_results": {"notes": ["The highest energy at which Ba 5p holds most of the states is −13.52 eV, and the next band begins 2.95 eV above that."]}, "run_times": {"this_property": ["Our DFT code, r²SCAN+rVV10 single point with density of states, 2 runs (24 atoms, 54 k-points, 220-point k-mesh for the density of states): 67 to 89 s each on 16 vCPUs (AMD EPYC).", "Of these, the runs added for the analysis of the shells (methods run: r²SCAN+rVV10) used 18 vCPU-minutes.", "Of these, the runs added for the analysis of the band edges (methods run: r²SCAN+rVV10) used 24 vCPU-minutes.", "A calculation may also rest on runs that weren't added for it."]}}